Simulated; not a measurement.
{"formula": "RbMnH3", "space_group": "P6_3/mmc", "property": "altermagnetism and spin splitting", "method": {"name": "r²SCAN", "program": "dft", "known_error": "Its classing of a given order agreed with a second analysis for all 137 antiferromagnets in our tests, so it is as sure as the calculated order and structure."}, "notes": ["These values belong to the calculated collinear order, which may well not be the real one, and another order would have others.", "The remaining notes are on the crystal's structure and ground state.", "r²SCAN can choose the wrong magnetic order, or give one to a crystal that really has none."], "caution": "The crystal's structure or ground state is in some doubt; see the notes after the results.", "structure": {"cell": {"a": 6.076, "c": 5.124}, "sites": [["Rb", "2c", "1/3", "2/3", 0.25], ["Mn", "2a", 0, 0, 0], ["H", "6h", 0.8648, 0.7296, 0.25]], "relaxed_in": "r²SCAN", "starting_structure": "a calculated one, made by putting other elements into a structure from the Materials Project or the Crystallography Open Database and relaxing it with the learned potential PET-OMat"}, "values": {"is_altermagnet": false, "largest_spin_moment_within_a_sphere_μB": 3.54, "best_other_order_less_best_altermagnet_meV_per_magnetic_atom": -43}, "ground_state": {"method": "r²SCAN", "program": "dft", "energy_above_hull_meV_per_atom": 21, "magnetic_order": "antiferromagnetic"}, "notes_on_the_results": {"notes": ["In the calculated order, spins are opposed in all of the Mn–Mn pairs at 2.56 Å. The real crystal's pattern can be another.", "It isn't an altermagnet, since a translation takes one spin's atoms to the other's, which makes the two spins' bands the same at every k-point. Of the orders that were searched, the best altermagnet lies 43 meV per Mn higher. That compares the best order of each sort on the structure and k-points of the search's rougher runs, and so leaves out what each gains by relaxing.", "The remaining notes are on the crystal's structure and ground state.", "Against the structure on which the magnetic orders were first compared, the lowest one's relaxation strains the crystal by up to 3.1% and shifts atoms by up to 0.07 Å.", "Without a U, the gap in r²SCAN of a compound with moments on an open d shell can be several times too narrow."]}}